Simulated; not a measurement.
{"kind": "a ferroelectric domain wall's energy and its barrier to moving", "material": "ZrO₂", "phase": "the polar orthorhombic phase (Pca2₁), with its long axis a, its polar and spacer layers of oxygen stacked along b, and its polar axis c. Its non-polar parent is taken as the cubic fluorite", "condition": "a bulk crystal strained across its polar axis, by −2% in both directions, with c relaxed, as in a film", "wall": "180° wall on (010), with the tetragonal pattern reversed and the polar layers in register, which is locally Pbca", "domains": "B is A under the operation (a,b,−c) about a cation's site of the cubic fluorite. The tetragonal pattern is the oxygen columns' alternating shift along a.", "route": "As the wall moves, the threefold oxygens pass through the cations' plane, into the next tetrahedron along c. A layer that is half switched shears towards the monoclinic phase, and isn't counted as a form of this wall.", "method": "Plane-wave PAW DFT at 0 K, with no applied field and no zero-point energy, in our DFT code, whose builds are named with the runs below. The main method is r²SCAN+rVV10, on whose forces the structures were relaxed. The periodic cell has 132 sites and two walls, and is 55 Å long. Its first two vectors are the single domain's, and its third was free, under that domain's own stress, so that the energies are enthalpies. The two domains were joined at a plane and relaxed, from 1 start. The learned potential PET-MAD then relaxed 15 shaken or shifted copies of one wall, and found no other low form that passed our tests, which bar a sheared one. The step is a climbing elastic band of 9 images, on which one wall moves by 4.96 Å to its next like place, everywhere at once. PET-MAD relaxed 4 starting paths, and DFT 1 of them, with steps that the potential proposed. The barrier counts from the wall's own form, and a band can pass a monoclinic layer that lies lower than its images show. For those starts and steps, a rough term for long-range electric fields was added to the potential. All that was done again in r²SCAN and PBEsol, each from its own relaxed crystal. The values in LDA and HSE06 are single points on the main method's structures, stretched to each one's own lattice, which tend to agree better than separate relaxations would. Our DFT code's energies are on a 4×4×1 k-mesh through Γ, where the relaxations had it shifted, at a cutoff of 540 eV (510 in HSE06). Its search for lower electronic states was on for each of those points, which were closed shells, without spin. A real wall moves far more easily, by small nuclei and with the help of heat.", "numerical_checks": "In a few early wurtzites and PbTiO₃, VASP's wall energies and barriers on the same structures lay within 3% of these. In 19 walls a search three times as wide changed no energy by over 0.1%, and lowered no barrier by over 3.4 mJ/m² (7%). In short cells of 17 wurtzites and PbTiO₃ the RPA's wall energies lay 3 to 14% over r²SCAN's, and its barriers within 9%. In AgI, CuI and CuBr its energies were 25 to 290% higher, and its barriers up to 41%. In nine fluorites its energies lay within 3%, but for the Pbca wall's, which were about 10 mJ/m² (35 to 71%) lower, and its barriers were up to 54% higher. In longer cells GaN's values moved by under 1%, and the energy and barrier of PbTiO₃'s 90° wall by 1.5 and 11%.", "series": ["The 180° wall on (010), with the tetragonal pattern reversed and the polar layers in register, which is locally Pbca, moving so that the threefold oxygens pass through the cations' plane, into the next tetrahedron along c, in bulk ZrO₂ that is strained across its polar axis, changing the biaxial strain"], "lab_check": "No measured wall energy, barrier or binding energy was found for HfO₂ or ZrO₂, so these values are unchecked. Of the first twelve 180° walls calculated in Hf₀.₅Zr₀.₅O₂, the main method's lowest is the one that is locally Pbca, which is the one that has been imaged (PMC8814215). That is a weak test, since earlier calculations agree. A preprint's line scans find more La at two of HfO₂'s walls than in the domains (arXiv:2603.15041), and our mark, set beforehand, was that La paired with a vacancy binds by over 0.05 eV at more than half of the walls. It does so at four of the six that were calculated, one of them by only 0.07 eV, and the other two give no binding, since the vacancy hops. That too is weak, as it tests only a sign, and our rule for telling a hop was settled after those runs.", "doubts": ["Some of these results are doubtful; see the notes after them."], "wall_energy_mJ_per_m2": {"r²SCAN+rVV10": -60.8, "r²SCAN": -51.8, "PBEsol": -51.2, "LDA": -56.0, "HSE06": -45.7}, "barrier_to_one_step_mJ_per_m2": {"r²SCAN+rVV10": 160.4, "r²SCAN": 161.4, "PBEsol": 159.8, "LDA": 184.4, "HSE06": 191.5}, "agreement": "The methods agree on the sign of the wall's energy, and span 25% of the largest value. The methods agree on the sign of the barrier, and span 17% of the largest value.", "frame": "The wall lies in the xy plane, with the domain A above it and B below, and a step moves it upwards, so that B grows. From the non-polar parent, A's cations are shifted against its anions towards +x, and B's towards −x, and at a 90° wall both towards +z as well. A row is a line of atoms along x.", "in_r²SCAN+rVV10": {"single_domain": {"lattice_Å": {"a": 5.166, "b": 4.959, "c": 5.152}, "tensile_stress_GPa": {"a": -10.2, "b": -9.5, "c": 0.0}, "change_of_polarisation_as_the_wall_passes_by_Berry_phases_µC_per_cm2": 128.9}, "expansion_across_the_wall_pm": -4, "offset_of_A's_cation_lattice_from_B's_along_x_and_y_pm": [-8, 0], "rows_across_the_wall": {"columns": "element, height above the wall (Å), shift along x (Å) from the middle of its four cations in the cubic parent", "rows": ["O -7.4 0.611", "O -7.4 0.613", "O -5.0 0.002", "O -5.0 0.001", "O -2.5 0.636", "O -2.5 0.648", "O 0.0 0.015", "O 0.0 -0.015", "O 2.5 -0.648", "O 2.5 -0.636", "O 5.0 -0.001", "O 5.0 -0.002", "O 7.4 -0.613", "O 7.4 -0.611"]}, "bonds_and_charges": {"about": "An ion's neighbours are the counter-ions within 1.27 times the mean of its three shortest bonds.", "in_a_domain": {"O": {"least_and_most_Bader_charge": [-1.35, -1.34]}, "Zr": {"ions_by_number_of_neighbours": {"7": 4}, "shortest_mean_longest_bond_Å": [2.017, 2.143, 2.223], "least_and_most_Bader_charge": [2.69, 2.69]}}, "within_2.9_Å_of_the_wall": {"O": {"least_and_most_Bader_charge": [-1.35, -1.34]}, "Zr": {"ions_by_number_of_neighbours": {"7": 4}, "shortest_mean_longest_bond_Å": [2.017, 2.141, 2.213], "least_and_most_Bader_charge": [2.69, 2.69]}}, "the_same_at_the_top_of_the_step": {"Zr": {"ions_by_number_of_neighbours": {"6": 2, "7": 4}, "shortest_mean_longest_bond_Å": [1.991, 2.13, 2.231], "least_and_most_Bader_charge": [2.67, 2.69]}, "O": {"least_and_most_Bader_charge": [-1.35, -1.33]}}}, "step": {"wall's_area_in_the_cell_Å2": 26.6, "images'_energies_meV": [0, 14, 129, 266, 152, 33, 131, 264, 152, 22, 0], "share_of_the_step's_dipole_by_formal_charges": [0.0, 0.03, 0.12, 0.28, 0.43, 0.49, 0.56, 0.72, 0.86, 0.97, 1.0], "furthest_move": "O, by 1.19 Å", "order": "The cell's 2 moving rows go partly out of step.", "field_that_would_tilt_every_image_below_the_start_to_first_order_MV_per_cm": 10.0}}, "in_r²SCAN": {"lattice_Å": {"a": 5.18, "b": 4.97, "c": 5.164}, "tensile_stress_GPa": {"a": -9.8, "b": -9.5, "c": 0.0}, "change_of_polarisation_as_the_wall_passes_by_Berry_phases_µC_per_cm2": 130.9}, "in_PBEsol": {"lattice_Å": {"a": 5.151, "b": 4.949, "c": 5.142}, "tensile_stress_GPa": {"a": -9.8, "b": -9.2, "c": 0.0}, "change_of_polarisation_as_the_wall_passes_by_Berry_phases_µC_per_cm2": 129.4}, "band_edges": {"about": "On the k-mesh, with the potentials lined up in the middles of the domains.", "r²SCAN+rVV10": {"gap_of_a_single_domain_eV": 4.381, "gap_of_the_cell_with_walls_eV": 4.353, "shifts_of_its_valence_and_conduction_edges_eV": [-0.01, -0.04]}, "HSE06": {"gap_of_a_single_domain_eV": 5.508, "gap_of_the_cell_with_walls_eV": 5.479, "shifts_of_its_valence_and_conduction_edges_eV": [-0.01, -0.04]}}, "structure_in_r²SCAN+rVV10": {"about": "The atoms within 5.5 Å of the plane where the domains were joined, in Å.", "cell": [[5.152, 0.0, 0.0], [0.0, 5.166, 0.0], [0.0, 0.0, 54.476]], "atoms": ["O 1.331 1.347 -4.723", "O 3.907 1.236 -4.723", "O 1.330 3.933 -5.167", "O 3.906 3.816 -5.167", "Zr 0.043 2.752 -3.803", "Zr 2.619 -0.169 -3.802", "O -0.617 1.943 -2.070", "O 1.959 0.640 -2.070", "O -0.605 4.523 -2.867", "O 1.972 3.226 -2.867", "Zr 0.028 0.174 -1.134", "Zr 2.604 2.409 -1.134", "O 1.305 1.353 0.235", "O 3.881 1.230 0.235", "O 1.276 3.813 -0.240", "O 3.852 3.936 -0.240", "Zr -0.024 2.757 1.130", "Zr 2.552 -0.174 1.130", "O 0.609 1.940 2.863", "O 3.185 0.642 2.863", "O 0.622 4.526 2.065", "O 3.197 3.222 2.065", "Zr -0.038 0.168 3.798", "Zr 2.538 2.414 3.798", "O 1.251 1.233 5.163", "O 3.827 1.349 5.163", "O 1.250 3.819 4.718", "O 3.826 3.930 4.718"]}, "notes_on_the_results": {"doubts": ["In r²SCAN: The band passes a form that lies at least 25 meV below both its ends (8% of its height), which the values leave out."]}, "run_times": ["r²SCAN+rVV10 relaxation of the unit cell in our DFT code, with starts or steps proposed by the learned potential PET-MAD, and its Berry phases, 2 runs (12 atoms): 42 to 45 s each on 8 vCPUs (AMD EPYC).", "r²SCAN+rVV10 relaxations and elastic bands of a clean wall in our DFT code, with starts or steps proposed by the learned potential PET-MAD and a rough term for long-range fields (132 atoms): 2,755 s on 16 vCPUs (AMD EPYC).", "r²SCAN+rVV10 single points in our DFT code, with a search for lower electronic states (132 atoms): 800 s on 16 vCPUs (AMD EPYC).", "LDA relaxation of the unit cell in our DFT code, with starts or steps proposed by the learned potential PET-MAD, and its Berry phases, 2 runs (12 atoms): 42 to 87 s each on 8 vCPUs (AMD EPYC).", "LDA single points in our DFT code, with a search for lower electronic states (132 atoms): 219 s on 16 vCPUs (AMD EPYC).", "HSE06 relaxation of the unit cell in our DFT code, with starts or steps proposed by the learned potential PET-MAD, 2 runs (12 atoms): 51 to 79 s each on 8 vCPUs (AMD EPYC).", "HSE06 single points in our DFT code, with a search for lower electronic states (132 atoms): 95 s on one H200.", "r²SCAN relaxation of the unit cell in our DFT code, with starts or steps proposed by the learned potential PET-MAD, and its Berry phases, 2 runs (12 atoms): 49 to 94 s each on 8 vCPUs (AMD EPYC).", "r²SCAN relaxations and elastic bands of a clean wall in our DFT code, with starts or steps proposed by the learned potential PET-MAD and a rough term for long-range fields (132 atoms): 2,842 s on 16 vCPUs (AMD EPYC).", "r²SCAN single points in our DFT code, with a search for lower electronic states (132 atoms): 623 s on 16 vCPUs (AMD EPYC).", "PBEsol relaxation of the unit cell in our DFT code, with starts or steps proposed by the learned potential PET-MAD, and its Berry phases, 2 runs (12 atoms): 51 to 74 s each on 8 vCPUs (AMD EPYC).", "PBEsol relaxations and elastic bands of a clean wall in our DFT code, with starts or steps proposed by the learned potential PET-MAD and a rough term for long-range fields (132 atoms): 2,909 s on 16 vCPUs (AMD EPYC).", "PBEsol single points in our DFT code, with a search for lower electronic states (132 atoms): 215 s on 16 vCPUs (AMD EPYC)."]}